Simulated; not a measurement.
{"formula": "RbReF6", "space_group": "R-3m", "property": "a calculation that gave no result", "of": {"calculation": "magnetocrystalline anisotropy", "settings": {"functional": "r2SCAN", "self-consistent": false}}, "method": {"name": "magnetocrystalline anisotropy, for the crystal as relaxed in r²SCAN", "program": "dft"}, "notes": ["The remaining notes are on the crystal's structure and ground state.", "The magnetic orders were compared without spin–orbit coupling, which is strong on Re, and can change which is lowest.", "r²SCAN can choose the wrong magnetic order, or give one to a crystal that really has none."], "caution": "The crystal's structure or ground state is in some doubt; see the notes after the results.", "structure": {"cell": {"a": 7.731, "c": 7.671}, "sites": [["Rb", "3a", 0, 0, 0], ["Re", "3b", 0, 0, 0.5], ["F", "18h", 0.1135, 0.8865, 0.6468]], "relaxed_in": "r²SCAN", "starting_structure": "a calculated one, made by putting other elements into a structure from the Materials Project or the Crystallography Open Database and relaxing it with the learned potential PET-OMat"}, "ground_state": {"method": "r²SCAN", "program": "dft", "energy_above_hull_meV_per_atom": 0, "magnetic_order": "ferromagnetic", "kind_of_order_is_decided_in_this_method": false}, "notes_on_the_results": {"notes": ["The anisotropy is not settled, since second variation couldn't be solved, and self-consistent runs alone aren't made for an order of so low a symmetry. The finest k-mesh has 147 points, with a smearing of 0.05 eV.", "The remaining notes are on the crystal's structure and ground state.", "The magnetic order is undecided, since the lowest states are too close to rank with confidence.", "A distortion to a lower symmetry strains the crystal by up to 2.0% and shifts atoms by up to 0.02 Å, which is averaged out in the structure that is given.", "Without a U, the gap in r²SCAN of a compound with moments on an open d shell can be several times too narrow."]}, "run_times": {"this_calculation": ["r²SCAN single point with force-theorem magnetic anisotropy, stopped by an error (8 atoms, 147 k-points, spin-polarised): 13 s on 16 vCPUs (AMD EPYC).", "r²SCAN single point (8 atoms, 147 k-points, spin-polarised): 54 s on 4 vCPUs (Intel Xeon).", "pymatgen, Ewald sums of magnetic dipoles: 1 s on 4 vCPUs (AMD EPYC).", "Together these used 7.1 vCPU-minutes."]}}